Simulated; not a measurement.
{"formula": "Y3SiSe2", "space_group": "Immm", "property": "plasma frequency and Fermi velocity", "method": {"name": "r²SCAN", "program": "The DFT code and BoltzTraP2 26.3.1", "known_error": "In our tests on 28 metals, its plasma frequencies missed the measured ones by 13% in the median and were mostly too high, most of all in the magnets Fe and FeSn, at 1.7 and 2.6 times the measured."}, "notes": ["BoltzTraP2 interpolated the bands from 249 irreducible k-points. The sums over the Fermi surface are at 300 K, without spin–orbit coupling. The plasma frequency is Drude's, unscreened. All electrons are taken to have one mean free path λ, which isn't calculated. Correlations that make electrons heavier are left out."], "values": {"plasma_frequency_eV": 3.91, "rms_fermi_velocity_1e5_m_per_s": 7.2, "resistivity_times_mean_free_path_1e-16_ohm_m2": 23.7, "lowest_plasma_frequency_eV": 3.58, "highest_plasma_frequency_eV": 4.33, "resistivity_times_mean_free_path_along_best_axis_1e-16_ohm_m2": 20.6, "resistivity_times_mean_free_path_along_worst_axis_1e-16_ohm_m2": 27.6}, "structure": {"cell": {"a": 4.107, "b": 5.777, "c": 12.388}, "sites": [["Y", "2a", 0, 0, 0], ["Y", "4i", 0, 0, 0.3432], ["Si", "2d", 0.5, 0, 0.5], ["Se", "4j", 0.5, 0, 0.1693]], "relaxed_in": "r²SCAN", "starting_structure": "a calculated one from the Open Quantum Materials Database"}, "ground_state": {"method": "r²SCAN", "program": "dft", "energy_above_hull_meV_per_atom": 0, "magnetic_order": "none"}, "notes_on_the_results": {"notes": ["The plasma frequency is 4.33 eV along b, 3.80 along c and 3.58 along a, with a root mean square of 3.91. On their own k-mesh, these sums have 0.28 states per eV and atom at the Fermi level.", "The resistivity times λ is 20.6 × 10⁻¹⁶ Ω m² along b, 24.0 along c and 27.6 along a, with a harmonic mean of 23.7."]}, "run_times": {"this_property": ["r²SCAN single point with band energies (6 atoms, 320 k-points, bands at 93 k-points): 17 s on 4 vCPUs (AMD EPYC).", "r²SCAN single point with band energies, 2 runs (6 atoms, 320 k-points): 10 s (bands at 249 k-points) and 11 s (bands at 320 k-points) on 16 vCPUs (AMD EPYC).", "BoltzTraP2, band interpolation and Boltzmann transport, 2 runs (6 atoms, 3 bands): 5 s (249 irreducible k-points) and 6 s (93 irreducible k-points) on 4 vCPUs (AMD EPYC).", "Together these used 7.5 vCPU-minutes."]}}